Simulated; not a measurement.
{"formula": "CaMg2", "space_group": "P6_3/mmc", "property": "relaxed structure and ground state", "method": {"name": "PBE+D3", "program": "dft", "in_general": "The crystal is relaxed with density functional theory in a plane-wave PAW code, using PBE+D3, with spin. That is PBE, a GGA functional, with the D3(BJ) correction for dispersion forces. DFT starts from a learned potential's guess (PET-MAD or PET-OMat) where that lies near the starting structure, and from the starting structure too where the guess goes far. A few collinear magnetic orders are tried wherever a moment survives, and the relaxation keeps the starting symmetry unless such an order lowers it. All this is at 0 K, for perfectly ordered crystals, without zero-point energy, spin–orbit coupling or a Hubbard U."}, "values": {"volume_Å3_per_atom": 26.96, "density_g_per_cm3": 1.82, "formation_energy_eV_per_atom": -0.122, "band_gap_eV": 0.0, "magnetic_order": "none"}, "structure": {"cell": {"a": 6.136, "c": 9.922}, "sites": [["Ca", "4f", "1/3", "2/3", 0.0619], ["Mg", "2a", 0, 0, 0], ["Mg", "6h", 0.8311, 0.6622, 0.25]], "relaxed_in": "PBE+D3", "starting_structure": "a measured one from the Crystallography Open Database", "before_relaxation": {"space_group": "P6_3/mmc", "cell": {"a": 6.261, "c": 10.157}, "sites": [["Ca", "4f", "1/3", "2/3", 0.0619], ["Mg", "2a", 0, 0, 0], ["Mg", "6h", 0.8313, 0.6626, 0.25]]}}, "measured": ["Measured at an unlisted temperature: a = 6.261 Å and c = 10.157 Å (Amerioun et al., Inorganic Chemistry, 2003; COD 4313238). The relaxed volume is 6.2% smaller. In the measured cell, the relaxed fractional coordinates put every atom within 0.01 Å of its measured place."], "notes_on_the_results": {"notes": ["Relaxed CaMg₂: space group P6_3/mmc, 12 atoms in the primitive cell, 26.96 Å³ per atom, 1.82 g/cm³", "Neighbours: Ca has 12 Mg (3 at 3.55, 6 at 3.59 and 3 at 3.60 Å) and 4 Ca (1 at 3.73 and 3 at 3.75 Å). Mg1 has 6 Mg at 3.06 Å and 6 Ca at 3.60 Å [icosahedron]. Mg2 has 6 Mg (2 at 3.03, 2 at 3.06 and 2 at 3.11 Å) and 6 Ca (2 at 3.55 and 4 at 3.59 Å) [icosahedron].", "Formation energy: −0.122 eV per atom, from fcc Ca (space group Fm-3m) and hcp Mg (space group P6_3/mmc).", "Magnetism: no moments. No lower state came from starting with parallel or opposed spins.", "Band gap (PBE+D3): none, so it is a metal. The density of states at the Fermi level, averaged over about 0.1 eV, is 0.62 per eV per atom."]}, "run_times": {"this_calculation": ["PBE+D3 single point, 8 runs (12 atoms): from 10 s (48 k-points, spin-polarised) to 17 s (144 k-points, spin-polarised, light settings) on 4 vCPUs (AMD EPYC), summing to 96 s.", "PBE+D3 single point, 2 runs (24 atoms, 72 k-points, spin-polarised, light settings): 8 to 9 s each on 16 vCPUs (AMD EPYC).", "PBE+D3 relaxation (12 atoms, 144 k-points, 5 steps): 13 s on 4 vCPUs (AMD EPYC).", "PBE+D3 relaxation (12 atoms, 320 k-points, 4 steps): 5 s on 16 vCPUs (AMD EPYC).", "PBE+D3 single point with band energies (12 atoms, 196 k-points, bands at 88 k-points): 9 s on 16 vCPUs (AMD EPYC).", "s-dftd3, D3 dispersion energies at several volumes (12 atoms): 1 s on 4 vCPUs (AMD EPYC).", "Together these used 16 vCPU-minutes."]}}